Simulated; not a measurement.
{"formula": "BiCrO4Cl", "space_group": "C2/m", "property": "elastic stiffness", "method": {"name": "r²SCAN, from the stresses under strains of about 1% with the atoms relaxed, at 0 K", "program": "dft", "known_error": "In our tests of r²SCAN on semiconductors and insulators without moments, the bulk modulus was typically 6% from the measured one (167 crystals), and the shear modulus 4%, mostly too high (57)."}, "notes": ["The constants are the independent ones, in Voigt's notation, with x along a and y in the plane of a and b.", "The values leave out spin–orbit coupling.", "The remaining notes are on the crystal's structure and ground state.", "With spin–orbit coupling a gap in r²SCAN is usually too narrow, so it needn't be nearer the real one than the gap without."], "values": {"bulk_modulus_GPa": null, "shear_modulus_GPa": null, "young_modulus_GPa": null, "poisson_ratio": null, "elastically_stable": false, "elastic_constants_GPa": {"C11": 81.1, "C12": 16.3, "C13": 29.0, "C22": 155, "C23": 20.5, "C33": 96.6, "C44": 5.8, "C55": 27.0, "C66": 0.8, "C15": 7.1, "C25": -2.9, "C35": 6.4, "C46": 4.9}, "density_g_per_cm3": 4.98}, "structure": {"cell": {"a": 10.165, "b": 7.238, "c": 6.764, "beta": 105}, "sites": [["Bi", "4i", 0.216, 0, 0.1339], ["Cr", "4i", 0.3609, 0, 0.7282], ["Cl", "4i", 0.0176, 0, 0.7607], ["O", "4i", 0.2779, 0, 0.4867], ["O", "4i", 0.4782, 0, 0.2494], ["O", "8j", 0.1835, 0.319, 0.1507]], "relaxed_in": "r²SCAN", "starting_structure": "a calculated one from the Alexandria database"}, "ground_state": {"method": "r²SCAN", "program": "dft", "energy_above_hull_meV_per_atom": 0, "magnetic_order": "none"}, "notes_on_the_results": {"notes": ["The crystal is mechanically unstable, and has no moduli: a strain in the proportions ε₄ = −0.6, ε₆ = 1 lowers its energy.", "The remaining notes are on the crystal's structure and ground state.", "Without spin–orbit coupling, a wide gap in r²SCAN of an oxide of Bi is typically within about 10% of the measured edge of absorption."]}, "run_times": {"this_property": ["r²SCAN relaxation in a fixed cell for the elastic constants, 9 runs (14 atoms, 84 k-points): from 4 s (1 step) to 32 s (7 steps) on 16 vCPUs, summing to 2.1 min."]}}